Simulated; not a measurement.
{"formula": "Mn3Rh3Pt2", "space_group": "Cmmm", "property": "Bader charges", "method": {"name": "r²SCAN, with Bader's analysis of the density", "program": "our DFT code", "known_error": "In our tests on over 100 crystals, our DFT code's and VASP's mean charges of an element differed by 0.01 e in the median, and by about 0.3 e at most, in perchlorates, where our DFT code's match a calculation with all the electrons."}, "notes": ["Sites are numbered by element in the order of the structure's list, and are given only where an element's atoms differ by 0.05 e or more.", "A Bader charge is not an oxidation state: in a salt it's usually smaller, and in an alloy it also counts how the atoms share the space.", "Our own script averages the atoms' charges, and gives any maximum of the density on a bond between two like atoms of a non-metal or metalloid to those atoms.", "Electrons between the atoms, as in an electride, count as an atom's unless the density has a maximum there.", "The values leave out spin–orbit coupling.", "The remaining notes are on the crystal's structure and ground state.", "A non-collinear magnetic order, of which none was calculated, may be lower.", "r²SCAN can give a metal moments that are too large, or that the real one lacks, and can choose the wrong order.", "r²SCAN's large moments on Mn made several metals' volumes over 5% too large in our tests."], "structure": {"cell": {"a": 7.474, "b": 7.811, "c": 3.89}, "sites": [["Mn", "2a", 0, 0, 0], ["Mn", "4j", 0, 0.2584, 0.5], ["Rh", "2b", 0.5, 0, 0], ["Rh", "4h", 0.2432, 0, 0.5], ["Pt", "4e", 0.25, 0.25, 0]], "relaxed_in": "r²SCAN", "starting_structure": "a calculated one from the Open Quantum Materials Database"}, "values": {"mean_charges_e": {"Mn": 0.9, "Rh": -0.33, "Pt": -0.85}, "charges_of_unlike_sites_e": {"Mn1": 0.85, "Mn2": 0.93, "Rh1": -0.2, "Rh2": -0.4}, "mean_basin_volumes_Å3": {"Mn": 10.2, "Rh": 15.5, "Pt": 18.2}}, "ground_state": {"method": "r²SCAN", "program": "our DFT code", "energy_above_hull_meV_per_atom": 49, "magnetic_order": "antiferromagnetic"}, "run_times": {"this_property": ["Our DFT code, r²SCAN single point with Bader charges (16 atoms, 480 k-points, spin-polarised): 82 s on 16 vCPUs (Intel Xeon)."]}}